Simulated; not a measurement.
{"formula": "KHgAsO4", "space_group": "I-4", "property": "refractive index and optical absorption", "method": {"name": "r²SCAN by independent particles, moved to HSE06's gap, without excitons, local fields, phonons or spin–orbit coupling", "program": "dft", "known_error": "In our tests on 54 crystals with direct gaps over 1.2 eV, it missed the refractive index measured below the gap by 3% on average, while Abbe numbers were about a quarter too high, and absorption near the edge was often only half the measured."}, "notes": ["If p, d or f levels of Hg form a band edge, spin–orbit coupling mixes them, which can brighten a weak or forbidden transition, though not one that parity forbids, and can shrink the spread between polarisations.", "The onsets share the error of HSE06's gap. In our tests on 150 semiconductors to which it gave 1 to 4 eV, HSE06 missed the measured gap by 0.3 eV on average, and was up to about 1 eV too narrow in ionic ones.", "The remaining notes are on the crystal's structure and ground state.", "The gap in r²SCAN is typically 20 to 30% too narrow, by our tests."], "caution": "The crystal's structure or ground state is in some doubt; see the notes after the results.", "values": {"refractive_index_at_long_wavelengths": 1.71, "electronic_permittivity": 2.93, "refractive_index_at_589_nm": 1.76, "refractive_index_at_589_nm_by_polarisation": {"across c": 1.77, "along c": 1.72}, "birefringence_at_long_wavelengths": 0.055, "birefringence_at_589_nm": 0.055, "abbe_number": 20, "onset_of_direct_absorption_at_1_per_μm_eV": 3.71, "onset_above_band_gap_eV": 0.26, "onset_of_direct_absorption_at_10_per_μm_eV": 4.28, "direct_absorption_at_589_nm_per_μm": 0, "efficiency_of_an_ideal_solar_cell_0.5_μm_thick_by_direct_absorption_percent": 0.5}, "structure": {"cell": {"a": 5.939, "c": 7.732}, "sites": [["K", "2a", 0, 0, 0], ["Hg", "2b", 0, 0, 0.5], ["As", "2c", 0, 0.5, 0.25], ["O", "8g", 0.1408, 0.305, 0.3681]], "relaxed_in": "r²SCAN", "starting_structure": "a calculated one from the Alexandria database"}, "ground_state": {"method": "r²SCAN", "program": "dft", "energy_above_hull_meV_per_atom": 40, "magnetic_order": "none"}, "notes_on_the_results": {"notes": ["Every transition is moved up by 1.09 eV, which makes the least direct gap 3.70 eV, as in HSE06. The band gap in HSE06 is 3.45 eV, and without phonons nothing is absorbed between the two.", "The transition across r²SCAN's least direct gap, at Γ, is weak: its Kane energy 2|p|²/m is 0.94 eV, as a mean over polarisations (0.00 across c and 2.8 along c). The first transition at that point whose mean Kane energy is 1 eV or more lies 0.22 eV higher.", "Some polarisation reaches 1 per μm at 3.70 eV, and at 3.92 eV all of them do, a spread of 0.22 eV. By axis, it is first reached at 3.92 eV across c and 3.70 eV along c.", "Up to 11 eV, the mean ε₂, smoothed by 0.1 eV, has peaks of 3.0 at 5.3 eV, 2.4 at 8.7 eV and 2.8 at 10.1 eV.", "Spin–orbit coupling, which is left out, narrows the band gap by 0.05 eV, but hardly changes the least direct one.", "The remaining notes are on the crystal's structure and ground state.", "The crystal lies 40 meV per atom above another structure of this formula, one built by analogy with a form of AgHgAsO₄, in space group Fdd2."]}, "run_times": {"this_property": ["HSE06 single point with band energies (7 atoms, 4×4×4 k-mesh, bands at 1 k-point): 10 s on 16 vCPUs (AMD EPYC).", "r²SCAN single point with independent-particle optics (7 atoms, 5×5×5 k-mesh, 62 bands, k·p interpolation between the k-points): 33 s on 4 vCPUs (Intel Xeon).", "r²SCAN single point with independent-particle optics (7 atoms, 5×5×5 k-mesh, 1 k-point for the optics, 14 empty bands): 6 s on 4 vCPUs (AMD EPYC).", "Together these used 5.3 vCPU-minutes."]}}